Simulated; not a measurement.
{"material": "amorphous Nb₀.₉Zr₀.₁O₂.₄₅ on GaN", "family": "amorphous insulators on GaN and silicon carbide", "design": {"channel": "GaN", "host": "Nb", "guest": "Zr", "share": 0.1, "nitrogen": 0}, "what": "one cell of amorphous Nb₀.₉Zr₀.₁O₂.₄₅", "formula": "Nb26Zr3O71", "method": "Quenched from the melt with the learned potential PET-MAD, which also gave the vibrations, and relaxed with its cell in r²SCAN (our DFT code). The gap with vibrations is from one snapshot, so its difference from the gap at rest is noisy. A gap is at Γ. It passes over one filled level for every 20 anions, and up to as many empty ones that are spread over fewer than ten atoms. The number of empty levels that are passed over is 0 in r²SCAN, 0 in HSE06, and in dielectric-dependent PBE0 0 at rest and 2 in the snapshot. So those four gaps may not all end on the same level. With no empty level passed over in each, and the same filled ones, the gaps would be 3.43, 4.46, 5.14 and 4.81 eV. Our DFT code is version 0.2.0, and VASP is version 6.6.1, in our patched build r10. PET-MAD gives forces in two ways, as the gradient of its energy and by a quicker direct prediction, which needn't agree with it. This cell was quenched with the gradient, and the glasses in the method's own check against measurements with the direct forces. The optical permittivity is from r²SCAN in VASP.", "check_against_measurements": {"summary": "Barriers for holes were compared with 18 photoemission values from three groups, mostly of simple oxides on GaN. A change of insulator within one group's values was 0.63 eV off, against 1.03 eV for predicting no change, but among the metal oxides alone it was hardly better than predicting no change. Barriers for electrons failed the same check (1.6 eV off, no better than no change), and oxynitrides, the interface's own dipole and the other properties are unchecked.", "properties": {"barrier for holes": {"bar": "missed, with an error in a change of 0.63 eV, where 0.5 was allowed and predicting no change gives 1.03", "least_change_taken_as_resolved": "0.65 eV"}}, "failed": {"barrier for electrons": "an error in a change of 1.63 eV, against a bar of 0.50 and 1.60 for predicting no change"}}, "known_limit": "Against 12 measured cases on GaN and SiC, ten of this method's conduction edges were within about 0.8 eV, as often high as low. MgO's was about 3 eV too low, and that of an oxide of Al and Ti 1.5 eV too high. So a change in the barrier for electrons between insulators was no better than predicting none.", "caveats": ["By our own rule, a cell is partly crystallised if its cations' strongest Bragg peak is over half a perfect crystal's. Glassy ones have 0.15 to 0.4 of it, and some lie between.", "The hybrid's gaps of these glasses can miss those of real films by about 2 eV either way. Silica's is 9.9 eV against a measured 8.9 (Afanas'ev and Stesmans, 2000), and MgO's barriers on GaN are 2.3 eV for holes and 0.1 for electrons, against a measured 1.2 and 2.8 (Supardan and colleagues, 2019)."], "quench_ps": 13.8, "partly_crystallised": false, "density_g_cm3": 4.013, "optical_permittivity_zz": 4.164, "gap_ev": {"r2scan": 3.428, "hse06": 4.461, "dielectric_dependent_pbe0": 5.135, "dielectric_dependent_pbe0_with_vibrations": 5.096}, "cations": {"Nb": {"anions_around": 5.385, "median_bond_angstrom": 1.941}, "Zr": {"anions_around": 6.0, "median_bond_angstrom": 2.094}}, "largest_force_left_ev_angstrom": 0.055, "structure_from_learned_potential": {"lattice_angstrom": [[11.698, 0.0, 0.0], [0.0, 11.698, 0.0], [0.0, 0.0, 11.698]], "sites_fractional": [["O", 0.9176, 0.3283, 0.2275], ["Nb", 0.2168, 0.4147, 0.2474], ["Nb", 0.2067, 0.9254, 0.8964], ["Nb", 0.7084, 0.4398, 0.9008], ["O", 0.858, 0.0377, 0.9192], ["O", 0.7981, 0.1411, 0.407], ["O", 0.1963, 0.7697, 0.8926], ["Nb", 0.9432, 0.067, 0.7679], ["Nb", 0.4073, 0.1023, 0.4632], ["O", 0.7002, 0.6912, 0.4829], ["O", 0.8064, 0.9179, 0.4797], ["O", 0.1561, 0.0886, 0.1878], ["Nb", 0.5364, 0.632, 0.1819], ["Nb", 0.6742, 0.1986, 0.3342], ["O", 0.8513, 0.5247, 0.3661], ["O", 0.969, 0.094, 0.6136], ["O", 0.6809, 0.9789, 0.0213], ["O", 0.5448, 0.5574, 0.3276], ["Nb", 0.8485, 0.7183, 0.8285], ["O", 0.0217, 0.1736, 0.3743], ["Nb", 0.802, 0.4584, 0.1965], ["Nb", 0.4584, 0.936, 0.7048], ["O", 0.779, 0.0319, 0.7311], ["O", 0.0513, 0.7599, 0.2446], ["O", 0.4525, 0.5671, 0.6452], ["O", 0.3546, 0.3473, 0.6852], ["O", 0.2359, 0.5106, 0.5525], ["O", 0.9003, 0.4397, 0.5885], ["O", 0.5569, 0.9648, 0.8295], ["Nb", 0.1433, 0.6038, 0.8843], ["O", 0.3808, 0.2074, 0.0766], ["O", 0.4339, 0.4121, 0.4751], ["Zr", 0.938, 0.0352, 0.4571], ["O", 0.0694, 0.4733, 0.8105], ["O", 0.5886, 0.34, 0.0028], ["O", 0.3883, 0.9392, 0.4427], ["O", 0.1404, 0.5492, 0.2988], ["Nb", 0.6167, 0.9285, 0.1631], ["O", 0.5775, 0.8888, 0.5942], ["O", 0.1334, 0.3141, 0.1617], ["O", 0.5644, 0.4539, 0.814], ["O", 0.7922, 0.4155, 0.0427], ["Nb", 0.8675, 0.9652, 0.0682], ["O", 0.2146, 0.3459, 0.3844], ["O", 0.9591, 0.6726, 0.4652], ["O", 0.9318, 0.5639, 0.1757], ["Nb", 0.9996, 0.7702, 0.606], ["O", 0.9867, 0.6671, 0.8889], ["O", 0.5877, 0.7755, 0.1191], ["Nb", 0.4098, 0.467, 0.7692], ["O", 0.9167, 0.1063, 0.1373], ["O", 0.8241, 0.8301, 0.9486], ["O", 0.6953, 0.3471, 0.2746], ["O", 0.6724, 0.483, 0.5359], ["O", 0.2467, 0.9646, 0.0456], ["O", 0.8051, 0.3751, 0.8025], ["O", 0.2557, 0.8888, 0.2613], ["O", 0.9686, 0.2154, 0.8071], ["O", 0.7515, 0.5929, 0.8831], ["Nb", 0.3314, 0.0767, 0.1526], ["O", 0.9379, 0.8472, 0.7363], ["O", 0.6414, 0.0975, 0.2226], ["O", 0.1128, 0.3178, 0.6223], ["O", 0.6962, 0.5761, 0.1791], ["O", 0.1303, 0.7053, 0.6656], ["Nb", 0.015, 0.206, 0.2237], ["Nb", 0.3472, 0.7964, 0.3729], ["Nb", 0.6693, 0.8444, 0.4724], ["O", 0.366, 0.4088, 0.1968], ["O", 0.5486, 0.1794, 0.4366], ["Nb", 0.7172, 0.9424, 0.8493], ["O", 0.3276, 0.977, 0.8137], ["O", 0.3623, 0.3972, 0.9208], ["Nb", 0.2468, 0.3536, 0.5527], ["O", 0.0186, 0.9043, 0.0651], ["Nb", 0.1092, 0.9219, 0.2036], ["O", 0.7111, 0.8046, 0.7719], ["O", 0.3609, 0.1209, 0.3011], ["Nb", 0.0009, 0.6273, 0.3047], ["O", 0.4868, 0.5362, 0.0684], ["O", 0.0824, 0.0037, 0.8311], ["Nb", 0.443, 0.366, 0.0487], ["O", 0.866, 0.6565, 0.6611], ["O", 0.2917, 0.1901, 0.5135], ["O", 0.4341, 0.6885, 0.4741], ["O", 0.7863, 0.9053, 0.1916], ["O", 0.0074, 0.9647, 0.3095], ["O", 0.4027, 0.7083, 0.2457], ["Zr", 0.9775, 0.3679, 0.7256], ["O", 0.2885, 0.5793, 0.7877], ["O", 0.4597, 0.9794, 0.141], ["O", 0.2267, 0.7441, 0.4555], ["Nb", 0.5227, 0.5339, 0.4847], ["Zr", 0.297, 0.6674, 0.607], ["Nb", 0.8182, 0.5568, 0.5221], ["O", 0.4412, 0.0698, 0.6243], ["O", 0.3726, 0.8052, 0.6792], ["O", 0.5984, 0.8782, 0.332], ["O", 0.0347, 0.8968, 0.5245], ["O", 0.1758, 0.554, 0.0197]]}, "structure_after_r2scan": {"lattice_angstrom": [[11.553, -0.304, 0.168], [-0.304, 11.699, 0.086], [0.168, 0.086, 11.723]], "sites_fractional": [["O", 0.9087, 0.3198, 0.2233], ["Nb", 0.2145, 0.423, 0.2436], ["Nb", 0.2009, 0.9234, 0.9097], ["Nb", 0.7033, 0.4322, 0.8984], ["O", 0.8636, 0.0312, 0.915], ["O", 0.8013, 0.1516, 0.4267], ["O", 0.1909, 0.7682, 0.8983], ["Nb", 0.9538, 0.0622, 0.7625], ["Nb", 0.4055, 0.1079, 0.471], ["O", 0.6929, 0.6867, 0.4955], ["O", 0.7908, 0.9172, 0.4615], ["O", 0.1607, 0.0916, 0.1891], ["Nb", 0.5375, 0.6339, 0.1764], ["Nb", 0.6829, 0.1999, 0.3444], ["O", 0.8461, 0.5285, 0.3625], ["O", 0.9843, 0.0847, 0.6072], ["O", 0.6832, 0.9787, 0.0231], ["O", 0.549, 0.5686, 0.3271], ["Nb", 0.8491, 0.7163, 0.8313], ["O", 0.0198, 0.1721, 0.3656], ["Nb", 0.799, 0.4576, 0.1896], ["Nb", 0.4584, 0.9429, 0.7124], ["O", 0.788, 0.0231, 0.7267], ["O", 0.0526, 0.7592, 0.2421], ["O", 0.4559, 0.5721, 0.6431], ["O", 0.3462, 0.352, 0.6839], ["O", 0.2377, 0.5156, 0.5506], ["O", 0.8964, 0.4393, 0.584], ["O", 0.5623, 0.972, 0.8313], ["Nb", 0.1425, 0.5999, 0.8866], ["O", 0.376, 0.212, 0.0812], ["O", 0.428, 0.4201, 0.4739], ["Zr", 0.935, 0.0334, 0.4535], ["O", 0.0662, 0.4708, 0.8107], ["O", 0.5817, 0.3363, 1.0], ["O", 0.39, 0.9478, 0.4468], ["O", 0.1404, 0.5523, 0.3053], ["Nb", 0.6155, 0.9331, 0.1662], ["O", 0.5777, 0.8984, 0.598], ["O", 0.1338, 0.32, 0.1556], ["O", 0.5609, 0.4478, 0.8088], ["O", 0.7904, 0.4125, 0.0378], ["Nb", 0.8733, 0.957, 0.0651], ["O", 0.2111, 0.3494, 0.3789], ["O", 0.9611, 0.6685, 0.4663], ["O", 0.9414, 0.5551, 0.1735], ["Nb", 0.0025, 0.7661, 0.605], ["O", 0.9828, 0.6598, 0.8882], ["O", 0.5905, 0.7766, 0.1156], ["Nb", 0.4073, 0.4682, 0.768], ["O", 0.9233, 0.1026, 0.1262], ["O", 0.8255, 0.8244, 0.9522], ["O", 0.6914, 0.3472, 0.2758], ["O", 0.6677, 0.4744, 0.5331], ["O", 0.2499, 0.9587, 0.0571], ["O", 0.7995, 0.3674, 0.7989], ["O", 0.26, 0.8988, 0.2678], ["O", 0.9715, 0.2129, 0.7982], ["O", 0.7462, 0.5869, 0.8816], ["Nb", 0.3312, 0.0795, 0.1634], ["O", 0.9418, 0.8431, 0.7368], ["O", 0.6554, 0.0876, 0.2407], ["O", 0.1052, 0.322, 0.6134], ["O", 0.6978, 0.5738, 0.1715], ["O", 0.1342, 0.7084, 0.6628], ["Nb", 0.0123, 0.2077, 0.2155], ["Nb", 0.3612, 0.8025, 0.3678], ["Nb", 0.6522, 0.8364, 0.473], ["O", 0.3672, 0.4193, 0.196], ["O", 0.5526, 0.1861, 0.4451], ["Nb", 0.7197, 0.9384, 0.8504], ["O", 0.3292, 0.9728, 0.8274], ["O", 0.3531, 0.3988, 0.9213], ["Nb", 0.2457, 0.3586, 0.5457], ["O", 0.0282, 0.9043, 0.0607], ["Nb", 0.1129, 0.9189, 0.2049], ["O", 0.7065, 0.7988, 0.7805], ["O", 0.3682, 0.1273, 0.3061], ["Nb", 0.0001, 0.6229, 0.3054], ["O", 0.4926, 0.5397, 0.0585], ["O", 0.0886, 0.0054, 0.8335], ["Nb", 0.4364, 0.3712, 0.0459], ["O", 0.8635, 0.6537, 0.662], ["O", 0.2874, 0.1942, 0.5146], ["O", 0.4479, 0.7036, 0.4757], ["O", 0.7869, 0.9019, 0.191], ["O", 0.0039, 0.9628, 0.3053], ["O", 0.3998, 0.7041, 0.2433], ["Zr", 0.9723, 0.3679, 0.7224], ["O", 0.2879, 0.5816, 0.7882], ["O", 0.464, 0.9831, 0.1473], ["O", 0.2384, 0.7449, 0.4527], ["Nb", 0.5271, 0.5408, 0.4839], ["Zr", 0.303, 0.6715, 0.6067], ["Nb", 0.816, 0.5551, 0.5234], ["O", 0.4341, 0.0753, 0.6323], ["O", 0.3739, 0.8082, 0.6864], ["O", 0.5781, 0.8616, 0.3318], ["O", 0.0289, 0.8931, 0.5177], ["O", 0.1729, 0.549, 0.0216]]}, "run_times": ["r²SCAN and HSE06 on the channel's crystal in our DFT code (4 atoms): 11 s on 16 vCPUs (Intel Xeon).", "melt and quench of the insulator on the channel with PET-MAD, 10 runs (284 atoms): 733 to 1,708 s each on 16 vCPUs (AMD EPYC, Intel Xeon).", "r²SCAN relaxation of the stack in our DFT code, 10 runs (374 atoms): 460 to 1,990 s each on 16 vCPUs (Intel Xeon).", "melt, quench and vibrations of the glass with PET-MAD, on its energy's gradient, 6 runs (100 atoms): 3,254 to 3,373 s each on 4 vCPUs (AMD EPYC).", "r²SCAN relaxation of the glass in our DFT code, 6 runs (100 atoms): 130 to 1,316 s each on 16 vCPUs (AMD EPYC, Intel Xeon).", "levels of the glass in our DFT code, once with HSE06 and twice with dielectric-dependent PBE0, 6 runs (100 atoms): 239 to 862 s each on 16 vCPUs (AMD EPYC, Intel Xeon)."]}